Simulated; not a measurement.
{"material": "amorphous Zn₈₀Sn₂₀ oxide", "nominal_atomic_percent": {"O": 54.55, "Sn": 9.09, "Zn": 36.36}, "how_its_cells_were_made": "The learned potential PET-MAD-S 1.6 cooled 6 melts of about 99 atoms (starting temperature 3000 to 3600 K) at 70 to 220 K/ps, with its pressure corrected to DFT's, to 45% of their starting temperature, and then to 300 K in a few ps. VASP, in r²SCAN+rVV10 without spin, then relaxed each glass's atoms and volume at 0 K. Springs kept the hot anions from pairing. So fast a quench leaves more disorder than a real glass has, and the composition may really crystallise or unmix.", "cell": "Number 4 of 6. One cell's values scatter about the glass's.", "atoms_in_the_cell": {"O": 54, "Sn": 9, "Zn": 36}, "structure": {"method": "A learned potential's quench, last relaxed in r²SCAN+rVV10 by our DFT code.", "cubic_cell_side_angstrom": 10.68, "positions_angstrom": {"O": [[8.62, 3.11, 5.33], [9.44, 9.98, 0.74], [3.96, 8.38, 2.64], [4.5, 6.35, 6.43], [5.7, 0.75, 7.84], [6.06, 6.23, 8.78], [1.1, 9.9, 3.29], [2.64, 7.52, 8.63], [5.91, 8.42, 5.09], [9.25, 4.69, 2.51], [5.1, 5.88, 0.99], [10.65, 4.48, 10.41], [6.09, 8.84, 7.79], [8.01, 6.98, 0.52], [2.86, 4.57, 9.22], [0.96, 0.13, 5.72], [9.54, 1.1, 7.58], [8.52, 1.99, 0.62], [3.75, 9.46, 6.57], [7.67, 10.43, 5.74], [5.92, 3.79, 4.19], [1.29, 10.0, 8.54], [2.42, 6.48, 0.85], [10.24, 5.27, 5.76], [8.43, 9.8, 9.02], [2.04, 7.62, 4.67], [2.03, 9.47, 0.74], [6.95, 1.36, 3.16], [6.5, 0.34, 0.35], [3.09, 1.71, 9.67], [4.28, 5.92, 3.69], [10.33, 7.12, 9.36], [4.9, 8.67, 10.34], [7.5, 5.76, 6.44], [10.17, 8.4, 6.61], [5.18, 3.66, 6.87], [0.47, 1.5, 9.96], [9.21, 0.22, 3.48], [2.38, 3.42, 0.98], [5.31, 3.02, 1.62], [10.56, 7.35, 1.74], [2.51, 4.79, 6.14], [3.45, 3.03, 4.13], [9.18, 7.77, 4.13], [0.66, 3.09, 7.73], [2.73, 1.7, 6.96], [6.95, 9.19, 2.43], [8.43, 4.05, 8.52], [5.7, 3.2, 9.46], [1.43, 5.32, 3.32], [7.06, 6.13, 3.29], [0.73, 2.7, 4.17], [4.12, 0.64, 2.06], [4.71, 0.61, 4.87]], "Sn": [[4.34, 4.6, 5.27], [0.86, 0.99, 7.59], [5.71, 10.18, 6.26], [8.78, 6.69, 2.39], [6.51, 4.45, 8.14], [7.99, 0.24, 1.82], [1.49, 3.23, 9.73], [2.68, 6.79, 2.82], [5.08, 1.97, 3.41]], "Zn": [[0.81, 8.18, 8.13], [5.75, 4.84, 2.42], [2.83, 10.01, 2.54], [7.49, 4.68, 4.83], [3.05, 8.03, 10.58], [3.85, 7.9, 5.43], [0.58, 6.28, 0.3], [9.45, 3.58, 0.98], [3.71, 4.95, 0.2], [3.86, 2.09, 0.69], [1.22, 5.92, 5.22], [9.37, 0.71, 9.8], [8.96, 8.38, 10.23], [5.28, 9.73, 1.3], [6.6, 2.36, 0.19], [6.26, 7.15, 6.91], [2.01, 3.53, 2.86], [6.14, 7.01, 10.54], [1.96, 0.17, 10.17], [4.39, 2.14, 8.14], [1.78, 3.05, 5.86], [4.2, 8.65, 8.34], [2.93, 0.29, 5.63], [0.46, 8.9, 4.92], [7.82, 9.15, 4.24], [9.43, 3.11, 7.11], [6.51, 10.25, 9.2], [3.15, 5.8, 7.8], [8.13, 1.39, 4.72], [10.03, 4.08, 4.2], [0.26, 9.26, 1.66], [9.14, 6.83, 5.94], [5.71, 7.6, 3.3], [8.95, 9.92, 7.16], [9.48, 5.49, 9.02], [0.27, 0.86, 3.97]]}}, "density": {"method": "The volume that VASP's r²SCAN+rVV10 gave after the learned potential's quench.", "known_error": "It was 4% from the measured density (root mean square) in 45 oxide glasses and dense films.", "g_per_cm3": 5.84}, "thermal_conductivity": {"method": "Calculated by the harmonic theory of Allen and Feldman, in r²SCAN+rVV10 without spin, by our plane-wave PAW DFT code. That relaxed the cell's atoms again at its volume, to 0.003 eV/Å, and found its force constants by perturbation theory, at 500 eV and Γ. They were interpolated to 4×4×4 wavevectors, with the long-ranged forces of the Born charges. A mode's diffusivity sums its couplings to the others by the heat flux, and we gave that sum's delta function a Gaussian's standard deviation of 0.96 meV, which is four spacings of the lower half of the modes. The modes have Bose–Einstein statistics, and the structure is frozen at every temperature. Anharmonicity, the long free paths of sound waves, any electrons' heat and a film's interfaces are left out.", "known_error": "It usually reads low, and it failed its check on films. For about 55 bulk oxide glasses at room temperature, it gave a median 0.8 of the measured value, and 0.65 to 1.1 for eight in ten. About a quarter of those were measured as diffusivities, which we multiplied by our own heat capacities. For 19 oxide and nitride films the median was 0.8 too, but that range was 0.5 to 1.6, and it predicted the changes between one laboratory's films no better than assuming none. In–Zn and In–Ga–Zn oxides read 0.45 to 0.75, and no oxide of Hf or Zr could be checked. Other temperatures are nearly unchecked, and the cold values can be much lower still, as Si₃N₄'s was at 100 K.", "at_300_k_w_per_m_k": 0.791, "along_x_y_and_z_at_300_k_w_per_m_k": [0.748, 0.792, 0.833], "by_temperature_w_per_m_k": {"100 K": 0.465, "150 K": 0.6, "200 K": 0.689, "250 K": 0.75, "300 K": 0.791, "400 K": 0.841, "500 K": 0.867, "600 K": 0.883}}, "dielectric_response": {"method": "Perturbation theory in r²SCAN+rVV10 by our DFT code, on a shifted 2×2×2 mesh, with the ions' part from the harmonic modes at Γ. One soft mode can dominate that part in a cell.", "known_error": "These weren't themselves checked against measurements. In 356 oxide cells both constants were a median 2% above those of a method in VASP, whose static constant erred by about 25% against measured oxides. That one was 1.6 to 1.8 times too high for five of nine films with much La or Zr, and only 0.4 to 0.6 of the four highest measured constants, those of Nb₂O₅, SrTa₂O₆, LaLuO₃ and a bismuth borate.", "electronic_dielectric_constant": 4.28, "static_dielectric_constant": 15.4, "mean_born_charges_e": {"O": -2.05, "Sn": 3.84, "Zn": 2.11}}, "notes_on_the_results": {"remarks": ["2 of the 6 melts showed Bragg peaks at first, and ended amorphous only when cooled again, faster."]}, "run_times": ["r²SCAN+rVV10 relaxation, perturbation theory with a field and Allen–Feldman sums in our DFT code (99 atoms): 581 s on 16 vCPUs (AMD EPYC)."]}